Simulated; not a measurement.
{"material": "amorphous SiO₂/largely crystalline HfO₂ with an oxide layer of 50% Li and 50% Lu", "family": "dipole layers between amorphous silica and largely crystalline hafnia", "design": {"dopant": "Li", "codopant": "Lu", "share": 50}, "added_cations_1e14_per_cm2": {"Li": 3.63, "Lu": 3.63}, "method": "Learned potentials made this structure. NEP89 quenched the two films, and PET-MAD relaxed them, and then, with every mass set to 25 u, melted the middle of the stack at 5000 K, held it at 3200 K for 4.5 ps, cooled it to 1400 K in 9 ps and then to 100 K, and relaxed it. r²SCAN at 500 eV (PAW, Γ point, dipole correction) then relaxed it for up to 12 steps, towards 0.12 eV/Å. Atoms tagged 0 stayed where the potentials put them, and those tagged 2 moved as one body. The undoped stacks' and crystalline oxides' values were calculated beforehand in the DFT code, with the same PAW files. A threshold shift is the vacuum step of a blank, which is the same stack with a layer of HfO₂, less this stack's.", "check_against_measurements": "This method missed its check: for six elements, differences between mean shifts were 0.32 V off, where 0.25 was allowed and predicting no change gives 0.44. That supports a large change's direction, and not its size. The other quantities are unchecked. No measured shift was compared for Li. No measured shift was compared for Lu.", "limits": "There is no silicon channel, gate metal or fixed charge, and the layer was put at the interface by hand. The potentials have no explicit long-range electrostatics. PET-MAD's energies favour large dipoles more than r²SCAN's do, so it probably exaggerates differences between layers. The slab's free faces can set its gap. The melt's height is fixed by an assumed volume for each oxide, which the added thickness mostly repeats.", "note": "This is one small glass. Its step scatters from glass to glass by 0.6 to 1.2 V, depending on the layer, so only the mean of many is a prediction. A state's shares are as the DFT code divides it among the atoms, and another division would give other shares.", "zero_of_the_shifts": "The blank only adds HfO₂ to HfO₂, which should shift nothing, yet its vacuum step lies 0.26 ± 0.05 V from that of the stack with no layer, for an unknown cause. So the zero of these shifts is unsure by about that much, and those from the blank were mostly more negative than the measured ones.", "threshold_shift_of_all_cells_V": {"mean": -0.632, "standard_error": 0.084, "cells": 128, "mean_from_the_stack_with_no_layer": -0.367}, "r2SCAN": {"vacuum_step_hafnia_less_silica_eV": -1.431, "slab_gap_eV": 2.483, "highest_filled_state_shares": {"Si": 0.04, "O": 0.94, "Hf": 0.0, "Lu": 0.0, "Li": 0.02}, "lowest_empty_state_shares": {"Si": 0.0, "O": 0.44, "Hf": 0.56, "Lu": 0.0, "Li": 0.0}, "threshold_shift_V": 0.27, "largest_force_left_eV_per_angstrom": 0.112, "dopants": {"Li": {"effective_coordination_number": 3.18, "oxygen_bond_angstrom": 1.931, "share_of_its_oxygens_on_Si": 1.0, "share_of_its_oxygens_on_Hf": 0.07}, "Lu": {"effective_coordination_number": 4.85, "oxygen_bond_angstrom": 2.207, "share_of_its_oxygens_on_Si": 0.59, "share_of_its_oxygens_on_Hf": 0.53}}, "Si_O_Si_bridges": 40, "oxygens_on_one_Si": 16, "O_O_bonds": 0}, "structure_from_the_learned_potentials": {"cell_angstrom": [10.5, 10.5, 29.0], "elements": "Si Si O O Si O Si O Si Si O O O O O O Si O O Si O O Si O O O O O Si O O O O Si O O Si Si O O Si O Si Si O O Si Si O O O O O O Si O O O O O O O Si O O Si O Si Si O O Si O O O O O O Hf O Hf O O O Hf O O O O O O O Hf O O Hf O O O Hf O Hf Hf Hf Hf O Hf O Hf Hf O Hf O O O O O Hf O O Hf Hf O O Hf Hf O O O O O O O O O Hf Hf O O O Hf O Hf Hf O O Lu O Lu Li O Lu O O O Li O Li Li Lu", "tags": "0101000011100001110111100100111111100110000111000101011000111001111011102221111221112111112212221111212212212112212121122121211112111222112111121111111111111111", "positions_angstrom": [[4.026, 0.804, 6.383], [8.266, 5.641, 15.612], [7.85, 9.579, 5.537], [6.349, 7.577, 10.092], [6.425, 9.243, 6.295], [7.815, 1.216, 8.751], [9.622, 6.257, 6.212], [5.628, 2.714, 9.03], [2.857, 9.289, 11.256], [2.872, 2.383, 10.784], [3.52, 3.859, 10.404], [0.784, 2.546, 5.692], [5.471, 4.987, 5.743], [0.204, 5.222, 5.512], [9.85, 6.064, 7.831], [4.419, 9.048, 10.859], [6.876, 2.024, 9.778], [9.712, 9.468, 14.285], [6.724, 6.075, 7.804], [6.656, 6.16, 9.411], [10.16, 4.298, 9.821], [3.909, 1.31, 11.191], [8.768, 4.419, 10.65], [9.876, 7.841, 5.865], [8.093, 5.905, 5.703], [2.102, 9.988, 9.937], [2.8, 4.302, 5.631], [1.184, 4.244, 7.705], [5.529, 8.054, 11.456], [1.897, 2.805, 12.038], [1.346, 6.196, 9.675], [2.027, 2.03, 9.442], [7.055, 5.468, 14.552], [4.681, 3.996, 9.306], [5.539, 5.171, 9.967], [3.598, 0.368, 7.916], [8.024, 10.09, 8.66], [0.963, 6.865, 11.196], [2.811, 9.757, 12.84], [4.524, 2.376, 6.227], [1.084, 0.961, 5.995], [5.212, 10.276, 5.911], [9.383, 9.387, 6.107], [7.478, 10.255, 11.49], [8.076, 5.793, 10.105], [9.332, 1.696, 14.575], [1.238, 4.073, 6.093], [2.177, 0.593, 8.705], [4.113, 4.438, 7.884], [5.759, 3.711, 18.404], [6.049, 7.687, 5.896], [2.306, 7.758, 11.358], [2.629, 0.649, 5.514], [8.221, 9.585, 10.175], [2.564, 3.217, 13.5], [6.734, 9.429, 7.897], [9.28, 9.691, 7.712], [1.032, 0.646, 7.583], [7.734, 3.234, 10.353], [9.053, 4.281, 12.214], [10.097, 7.593, 11.268], [10.432, 10.447, 5.414], [4.257, 4.004, 6.326], [6.55, 0.971, 10.963], [5.015, 6.857, 12.39], [8.742, 0.263, 14.051], [8.593, 0.43, 12.434], [0.467, 5.274, 8.725], [9.635, 8.376, 15.467], [6.665, 9.033, 12.164], [7.26, 10.444, 14.579], [6.55, 6.152, 6.21], [5.559, 9.965, 22.774], [8.024, 8.546, 21.432], [3.009, 10.088, 22.888], [3.405, 4.594, 13.419], [1.594, 1.389, 16.463], [0.058, 1.412, 20.734], [0.152, 2.662, 16.042], [0.032, 10.116, 22.931], [9.86, 1.542, 22.578], [2.048, 3.702, 19.047], [0.312, 8.412, 20.884], [4.497, 10.387, 18.889], [9.627, 4.879, 22.445], [7.712, 5.925, 17.107], [3.417, 2.021, 14.151], [4.268, 6.274, 18.34], [7.428, 6.585, 19.469], [0.302, 4.979, 20.788], [3.12, 6.746, 22.815], [8.049, 4.694, 21.261], [2.867, 0.441, 17.698], [0.624, 3.205, 22.724], [8.493, 6.572, 22.906], [6.78, 10.15, 21.205], [5.033, 8.273, 14.994], [1.13, 5.711, 12.354], [5.568, 5.106, 20.828], [6.094, 9.667, 15.961], [5.588, 1.49, 20.969], [0.826, 8.46, 18.324], [4.264, 8.428, 22.326], [1.953, 3.201, 21.199], [5.815, 1.56, 18.753], [2.776, 8.455, 20.912], [1.665, 10.152, 21.281], [6.134, 2.686, 14.377], [4.315, 1.242, 22.578], [9.107, 0.992, 19.134], [3.972, 2.16, 17.807], [9.686, 8.221, 22.483], [0.433, 6.631, 22.787], [5.444, 8.404, 20.588], [2.854, 4.993, 20.971], [0.97, 4.55, 16.674], [5.841, 1.932, 23.586], [0.532, 5.094, 18.548], [7.647, 2.473, 19.502], [8.711, 3.151, 23.287], [6.99, 6.52, 21.388], [3.864, 4.363, 18.046], [8.099, 1.062, 21.857], [4.213, 4.228, 16.102], [4.383, 5.129, 22.48], [4.452, 8.22, 18.737], [9.463, 9.442, 18.667], [9.329, 4.176, 18.535], [9.1, 4.231, 15.459], [3.54, 3.206, 22.649], [1.686, 6.773, 19.132], [7.241, 0.009, 19.272], [4.136, 0.106, 15.905], [5.612, 6.958, 22.762], [2.794, 1.337, 21.057], [1.747, 6.656, 21.217], [4.774, 2.275, 15.648], [9.59, 1.683, 17.458], [6.072, 4.484, 23.266], [6.248, 1.128, 16.85], [8.141, 7.908, 18.151], [2.841, 8.812, 17.508], [7.505, 4.543, 19.004], [6.901, 2.999, 22.347], [1.516, 10.277, 19.17], [8.213, 8.62, 16.234], [4.759, 6.063, 14.412], [1.171, 3.475, 14.323], [2.986, 8.944, 14.851], [0.454, 4.034, 11.889], [9.513, 6.744, 15.085], [1.096, 5.645, 14.528], [6.115, 8.478, 17.683], [2.713, 6.876, 14.829], [9.917, 6.933, 18.151], [8.519, 7.696, 10.645], [0.53, 8.565, 16.273], [3.408, 5.644, 11.763], [4.009, 0.75, 12.847], [7.974, 3.406, 13.848]]}, "structure_after_r2SCAN": {"cell_angstrom": [10.5, 10.5, 29.0], "elements": "Si Si O O Si O Si O Si Si O O O O O O Si O O Si O O Si O O O O O Si O O O O Si O O Si Si O O Si O Si Si O O Si Si O O O O O O Si O O O O O O O Si O O Si O Si Si O O Si O O O O O O Hf O Hf O O O Hf O O O O O O O Hf O O Hf O O O Hf O Hf Hf Hf Hf O Hf O Hf Hf O Hf O O O O O Hf O O Hf Hf O O Hf Hf O O O O O O O O O Hf Hf O O O Hf O Hf Hf O O Lu O Lu Li O Lu O O O Li O Li Li Lu", "tags": "0101000011100001110111100100111111100110000111000101011000111001111011102221111221112111112212221111212212212112212121122121211112111222112111121111111111111111", "positions_angstrom": [[4.026, 0.804, 6.383], [8.464, 6.011, 15.546], [7.85, 9.579, 5.537], [6.389, 7.637, 10.072], [6.425, 9.243, 6.295], [7.815, 1.216, 8.751], [9.622, 6.257, 6.212], [5.628, 2.714, 9.03], [2.939, 9.366, 11.248], [2.871, 2.432, 10.755], [3.546, 3.888, 10.382], [0.784, 2.546, 5.692], [5.471, 4.987, 5.743], [0.204, 5.222, 5.512], [9.85, 6.064, 7.831], [4.516, 9.182, 10.87], [6.895, 2.051, 9.769], [9.91, 9.813, 14.192], [6.724, 6.075, 7.804], [6.672, 6.206, 9.405], [10.183, 4.31, 9.818], [3.884, 1.336, 11.173], [8.779, 4.463, 10.608], [9.876, 7.841, 5.865], [8.093, 5.905, 5.703], [2.13, 10.005, 9.939], [2.8, 4.302, 5.631], [1.184, 4.244, 7.705], [5.627, 8.18, 11.439], [1.944, 2.939, 12.019], [1.376, 6.222, 9.63], [2.013, 2.039, 9.437], [7.234, 5.805, 14.517], [4.712, 4.021, 9.298], [5.56, 5.209, 9.965], [3.598, 0.368, 7.916], [8.024, 10.09, 8.66], [1.045, 6.98, 11.112], [2.865, 9.831, 12.833], [4.524, 2.376, 6.227], [1.084, 0.961, 5.995], [5.212, 10.276, 5.911], [9.383, 9.387, 6.107], [7.569, 10.352, 11.48], [8.105, 5.849, 10.084], [9.456, 2.008, 14.476], [1.238, 4.073, 6.093], [2.177, 0.593, 8.705], [4.113, 4.438, 7.884], [5.992, 4.1, 18.315], [6.049, 7.687, 5.896], [2.445, 7.803, 11.287], [2.629, 0.649, 5.514], [8.257, 9.621, 10.175], [2.649, 3.445, 13.426], [6.734, 9.429, 7.897], [9.28, 9.691, 7.712], [1.032, 0.646, 7.583], [7.76, 3.276, 10.307], [9.092, 4.404, 12.165], [10.222, 7.787, 11.148], [10.432, 10.447, 5.414], [4.257, 4.004, 6.326], [6.574, 1.024, 10.979], [5.118, 6.991, 12.377], [8.9, 0.572, 13.934], [8.728, 0.6, 12.314], [0.467, 5.274, 8.725], [9.846, 8.738, 15.384], [6.786, 9.115, 12.173], [7.412, 10.745, 14.462], [6.55, 6.152, 6.21], [5.81, 10.381, 22.686], [8.276, 8.962, 21.344], [3.26, 10.505, 22.799], [3.467, 4.836, 13.377], [1.793, 1.798, 16.471], [0.306, 1.838, 20.648], [0.32, 3.012, 15.99], [0.283, 10.533, 22.842], [10.112, 1.958, 22.489], [2.283, 4.111, 18.98], [0.559, 8.814, 20.799], [4.722, 10.783, 18.838], [9.879, 5.296, 22.356], [7.929, 6.305, 17.044], [3.523, 2.272, 14.094], [4.521, 6.669, 18.247], [7.713, 6.986, 19.395], [0.55, 5.404, 20.698], [3.371, 7.162, 22.727], [8.3, 5.11, 21.172], [3.095, 0.827, 17.644], [0.875, 3.621, 22.636], [8.745, 6.988, 22.817], [7.031, 10.566, 21.116], [5.17, 8.571, 14.984], [1.16, 5.859, 12.305], [5.82, 5.509, 20.734], [6.257, 9.998, 15.864], [5.84, 1.906, 20.88], [1.049, 8.847, 18.244], [4.515, 8.844, 22.238], [2.205, 3.617, 21.11], [6.052, 1.952, 18.642], [3.028, 8.872, 20.823], [1.916, 10.568, 21.193], [6.208, 3.032, 14.284], [4.567, 1.658, 22.49], [9.339, 1.393, 19.067], [4.189, 2.556, 17.738], [9.937, 8.637, 22.394], [0.685, 7.048, 22.698], [5.694, 8.794, 20.506], [3.105, 5.41, 20.883], [1.165, 4.894, 16.602], [6.092, 2.348, 23.498], [0.753, 5.502, 18.458], [7.878, 2.876, 19.41], [8.962, 3.568, 23.198], [7.241, 6.936, 21.3], [4.1, 4.751, 17.971], [8.35, 1.478, 21.768], [4.403, 4.594, 16.027], [4.634, 5.545, 22.392], [4.68, 8.608, 18.669], [9.708, 9.845, 18.601], [9.574, 4.554, 18.474], [9.298, 4.6, 15.406], [3.791, 3.622, 22.561], [1.921, 7.18, 19.049], [7.482, 0.406, 19.184], [4.306, 0.443, 15.85], [5.863, 7.374, 22.674], [3.045, 1.754, 20.969], [1.998, 7.072, 21.129], [4.887, 2.603, 15.563], [9.731, 2.026, 17.36], [6.323, 4.901, 23.178], [6.421, 1.484, 16.741], [8.365, 8.343, 18.094], [3.052, 9.186, 17.442], [7.737, 4.95, 18.906], [7.152, 3.415, 22.258], [1.748, 10.666, 19.101], [8.449, 9.012, 16.179], [4.885, 6.313, 14.414], [1.268, 3.721, 14.262], [3.08, 9.186, 14.902], [0.493, 4.166, 11.863], [9.695, 7.11, 15.009], [1.245, 5.902, 14.457], [6.337, 8.879, 17.619], [2.865, 7.126, 14.82], [10.143, 7.337, 18.042], [8.572, 7.732, 10.699], [0.763, 8.933, 16.166], [3.509, 5.863, 11.725], [3.999, 0.887, 12.852], [8.075, 3.723, 13.863]]}, "run_times": ["melt and quench of 2 cells with the learned potential PET-MAD, 64 runs (160 atoms): 1,886 to 5,383 s each on 4 vCPUs (AMD EPYC, Intel Xeon).", "r²SCAN relaxation, 128 runs (160 atoms): 102 to 1,441 s each on 16 vCPUs (AMD EPYC, Intel Xeon).", "HSE06 single point, 4 runs (160 atoms): 375 to 519 s each on 16 vCPUs (AMD EPYC)."]}